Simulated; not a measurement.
{"formula": "C12H32Au2Cl8N2O6", "space_group": "P-1", "property": "refractive index and optical absorption", "method": {"name": "r²SCAN+rVV10 by independent particles, moved to HSE06's gap, without excitons, local fields, phonons or spin–orbit coupling", "program": "dft", "known_error": "In our tests on three crystals of molecules or rare-gas atoms the refractive index was 6 to 9% too high, partly because their relaxed cells are denser than the measured ones."}, "notes": ["Local fields, which are strong in a molecule or a molecular ion, would lower the index most along its bonds, and can halve the birefringence, though they hardly changed a carbonate's. If p, d or f levels of Au form a band edge, spin–orbit coupling mixes them, which can brighten a weak or forbidden transition, though not one that parity forbids, and can shrink the spread between polarisations.", "The onsets rest on HSE06's gap, which is too narrow in such crystals, and leave out excitons, which lower a real edge and so take back much of that error, or reverse it. In our two tests, that gap lay 0.3 and 0.4 eV above the measured edge of absorption."], "caution": "Some of these results are doubtful; see the notes after them.", "structure": {"cell": {"a": 7.922, "b": 8.387, "c": 11.067, "alpha": 71.86, "beta": 76.39, "gamma": 74.25}, "sites": [["N", "2i", 0.1206, 0.477, 0.2413], ["H", "2i", 0.0612, 0.1626, 0.3734], ["H", "2i", 0.045, 0.5306, 0.3165], ["H", "2i", 0.1034, 0.3211, 0.13], ["H", "2i", 0.0955, 0.5308, 0.8328], ["H", "2i", 0.0916, 0.8454, 0.7175], ["H", "2i", 0.1181, 0.8492, 0.4314], ["H", "2i", 0.14, 0.5801, 0.1634], ["H", "2i", 0.1785, 0.4327, 0.529], ["H", "2i", 0.1865, 0.2564, 0.6306], ["H", "2i", 0.2822, 0.8973, 0.494], ["H", "2i", 0.2799, 0.2731, 0.3581], ["H", "2i", 0.3657, 0.3187, 0.1905], ["H", "2i", 0.4145, 0.7785, 0.3056], ["H", "2i", 0.427, 0.5905, 0.1971], ["H", "2i", 0.4986, 0.6386, 0.4458], ["H", "2i", 0.4616, 0.5887, 0.6934], ["Au", "2i", 0.2728, 0.9502, 0.9302], ["C", "2i", 0.0181, 0.3774, 0.2058], ["C", "2i", 0.0458, 0.7595, 0.6813], ["C", "2i", 0.2346, 0.7934, 0.4804], ["C", "2i", 0.2994, 0.3752, 0.2703], ["C", "2i", 0.3788, 0.6938, 0.4005], ["C", "2i", 0.4074, 0.4879, 0.2857], ["O", "2i", 0.106, 0.3506, 0.5822], ["O", "2i", 0.1867, 0.6783, 0.6007], ["O", "2i", 0.31, 0.5606, 0.3882], ["Cl", "2i", 0.153, 0.9144, 0.1446], ["Cl", "2i", 0.2768, 0.6675, 0.9496], ["Cl", "2i", 0.2875, 0.2258, 0.9131], ["Cl", "2i", 0.3761, 0.9897, 0.7117]], "relaxed_in": "r²SCAN+rVV10", "starting_structure": "a measured one from the Crystallography Open Database"}, "values": {"refractive_index_at_long_wavelengths": 1.73, "electronic_permittivity": 3.0, "refractive_index_at_589_nm": 1.78, "refractive_index_at_589_nm_by_polarisation": {"at 19° from a": 1.61, "at 4° from b": 1.85, "at 31° from c": 1.87}, "birefringence_at_long_wavelengths": 0.215, "birefringence_at_589_nm": 0.268, "abbe_number": null, "onset_of_direct_absorption_at_1_per_μm_eV": 2.72, "onset_above_band_gap_eV": 0.06, "onset_of_direct_absorption_at_10_per_μm_eV": 4.06, "direct_absorption_at_589_nm_per_μm": 0, "efficiency_of_an_ideal_solar_cell_0.5_μm_thick_by_direct_absorption_percent": 7.4}, "ground_state": {"method": "r²SCAN+rVV10", "program": "dft", "energy_above_hull_meV_per_atom": 180, "magnetic_order": "none"}, "notes_on_the_results": {"notes": ["Every transition is moved up by 1.19 eV, which makes the least direct gap 2.67 eV, as in HSE06. That is also its band gap, to within 0.02 eV.", "The transition across r²SCAN+rVV10's least direct gap, at Γ, is forbidden or nearly so: its Kane energy 2|p|²/m is under 0.01 eV. The first transition at that point whose mean Kane energy is 1 eV or more lies 2.83 eV higher.", "Some polarisation reaches 1 per μm at 2.70 eV, and at 5.64 eV all of them do, a spread of 2.94 eV. The first polarisation lies at 41° from c and the last at 18° from a, 88° apart. In between, the strongest absorption falls back to 0.68 per μm, at 3.48 eV.", "Up to 10 eV, the mean ε₂, smoothed by 0.1 eV, has peaks of 0.33 at 3.1 eV, 1.5 at 4.2 eV, 4.6 at 5.7 eV and 2.4 at 8.6 eV.", "The mean index rises by 0.0596 from 656 to 486 nm, for an Abbe number of 13.1, which doesn't count, since the crystal absorbs at or near those wavelengths.", "Sunlight (AM1.5G) offers 4.5 mA/cm² above the band gap of 2.65 eV, of which a film 500 nm thick on a mirror, with no reflection at its front, absorbs 3.4. With only the radiative loss of a perfect absorber with that gap, a film's efficiency would be 7.4%.", "Spin–orbit coupling, which is left out, widens the least direct gap by 0.06 eV, and may move the onsets by as much.", "The remaining notes are on the crystal's structure and ground state.", "In our tests on crystals of molecules, so narrow a gap in r²SCAN+rVV10 was typically 25 to 40% narrower than HSE06's."]}, "run_times": {"this_property": ["HSE06 single point with band energies (62 atoms, 18 k-points, bands at 6 k-points): 58 s on 32 vCPUs (Intel Xeon).", "r²SCAN+rVV10 single point with independent-particle optics (62 atoms, 32 k-points, 266 bands, k·p interpolation between the k-points): 83 s on 16 vCPUs (Intel Xeon).", "r²SCAN+rVV10 single point with independent-particle optics (62 atoms, 32 k-points, 1 k-point for the optics, 75 empty bands): 48 s on 16 vCPUs (Intel Xeon).", "Together these used 66 vCPU-minutes."]}}